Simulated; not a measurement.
{"formula": "Mg3InGaO6", "space_group": "R3m", "property": "effective masses", "method": {"name": "r²SCAN without spin–orbit coupling or phonons, as the bare bands' conductivity masses, averaged over each edge's carriers at 300 K", "program": "The DFT code and BoltzTraP2 26.3.1", "known_error": "In our tests against HSE06 with spin–orbit coupling, r²SCAN's mean masses were 8% off for the electrons of 12 semiconductors and 13% off for the holes of nine, which were mostly too light."}, "notes": ["A carrier's mass is the harmonic mean over directions.", "The distance to the next band is the least at one k-point, among the states within 0.1 eV of the edge.", "Values are capped at 50 mₑ. A heavier mass is only rough, and the interpolation's noise can make it far too light.", "Coordinates of k are in the reciprocal axes of the conventional cell.", "The remaining notes are on the crystal's structure and ground state.", "The gap in r²SCAN is typically 20 to 30% too narrow, by our tests."], "values": {"electron_mass_mₑ": 0.33, "electron_masses_by_direction_mₑ": {"in the ab plane": 0.32, "along c": 0.36}, "electron_density_of_states_mass_mₑ": 0.32, "effective_density_of_conduction_states_at_300_K_per_cm3": 4.6e+18, "conduction_bottom_at": "Γ", "distance_to_the_next_conduction_band_eV": 1.11, "hole_mass_mₑ": 2.4, "hole_masses_by_direction_mₑ": {"in the ab plane": 1.6, "along c": "over 50"}, "hole_density_of_states_mass_mₑ": 13, "effective_density_of_valence_states_at_300_K_per_cm3": 1.2e+21, "valence_top_at": "zone-boundary point k = (0, 0.5, 1)", "distance_to_the_next_valence_band_eV": 0.0}, "structure": {"cell": {"a": 3.319, "c": 40.596}, "sites": [["Mg", "3a", 0, 0, 0], ["Mg", "3a", 0, 0, 0.1208], ["Mg", "3a", 0, 0, 0.5169], ["In", "3a", 0, 0, 0.2584], ["Ga", "3a", 0, 0, 0.3941], ["O", "3a", 0, 0, 0.0612], ["O", "3a", 0, 0, 0.1692], ["O", "3a", 0, 0, 0.3467], ["O", "3a", 0, 0, 0.4418], ["O", "3a", 0, 0, 0.5654], ["O", "3a", 0, 0, 0.9519]], "relaxed_in": "r²SCAN", "starting_structure": "a calculated one, made by putting other elements into a structure from the Materials Project or the Crystallography Open Database and relaxing it with the learned potential PET-OMat"}, "ground_state": {"method": "r²SCAN", "program": "dft", "energy_above_hull_meV_per_atom": 52, "magnetic_order": "none"}, "notes_on_the_results": {"notes": ["Holes, whose edge lies at the zone-boundary point k = (0, 0.5, 1): 1.61 mₑ in the ab plane and 4600 along c, with a harmonic mean of 2.42. Their density-of-states mass, with all bands and valleys, is 13.4 mₑ. At the edge's own wavevector, the next band lies 0.51 eV lower. Among the states within 0.1 eV of the edge, that vertical distance falls to zero."]}, "run_times": {"this_property": ["r²SCAN single point with band energies, 2 runs (11 atoms, 100 k-points): 15 s (bands at 44 k-points) and 16 s (bands at 53 k-points) on 4 vCPUs (AMD EPYC).", "r²SCAN single point with band energies, 4 runs (11 atoms, 100 k-points): from 9 s to 15 s (both of those: bands at 320 k-points) on 16 vCPUs (AMD EPYC), summing to 48 s.", "BoltzTraP2, band interpolation and Boltzmann transport (11 atoms, 4 bands, 570 irreducible k-points): 20 s on 4 vCPUs (Intel Xeon).", "Together these used 16 vCPU-minutes."]}}